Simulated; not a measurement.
{"formula": "K2Co3O6", "space_group": "C2", "property": "refractive index and optical absorption", "method": {"name": "r²SCAN+U by independent particles, moved to HSE06's gap, without excitons, local fields, phonons or spin–orbit coupling", "program": "dft", "known_error": "We have no test on magnets, and in our tests on 54 other crystals with direct gaps over 1.2 eV, it missed the refractive index measured below the gap by 3% on average."}, "notes": ["In a magnet one shift for all transitions is crude, and those within an ion's own shell, which colour many such crystals, are missing.", "The onsets share the error of HSE06's gap. In our tests on 44 magnetic insulators of 3d metals, HSE06 missed the measured gap, mostly an edge of absorption, by 0.7 eV on average, and was usually too wide.", "The remaining notes are on the crystal's structure and ground state.", "The crystal's structure is within 0.1 Å of space group C2/m.", "In our tests on oxides, the gap in r²SCAN with a U missed measured ones by 0.5 eV on average, and was about as often too wide as too narrow.", "r²SCAN+U can choose the wrong magnetic order, or give one to a crystal that really has none.", "With a U, an order of the d orbitals can distort a crystal far more than it really does."], "caution": "The crystal's structure or ground state is in some doubt; see the notes after the results.", "structure": {"cell": {"a": 4.962, "b": 8.594, "c": 6.251, "beta": 105.01}, "sites": [["K", "2a", 0, 0, 0], ["K", "2a", 0, 0.3321, 0], ["Co", "2b", 0, 0.1691, 0.5], ["Co", "2b", 0, 0.5031, 0.5], ["Co", "2b", 0, 0.8354, 0.5], ["O", "4c", 0.217, 0.3376, 0.6589], ["O", "4c", 0.2166, 0.6673, 0.66], ["O", "4c", 0.223, 0.0026, 0.6595]], "relaxed_in": "r²SCAN+U (U = 2.3 eV on Co)", "starting_structure": "a calculated one, made by putting other elements into a structure from the Materials Project or the Crystallography Open Database and relaxing it with the learned potential PET-OMat"}, "values": {"refractive_index_at_long_wavelengths": 2.27, "electronic_permittivity": 5.13, "refractive_index_at_589_nm": 2.44, "refractive_index_at_589_nm_by_polarisation": {"perpendicular to the ab plane": 2.12, "at 26° from b": 2.58, "at 26° from a": 2.6}, "birefringence_at_long_wavelengths": 0.363, "birefringence_at_589_nm": 0.478, "abbe_number": 7.4, "onset_of_direct_absorption_at_1_per_μm_eV": 2.88, "onset_above_band_gap_eV": 0.05, "onset_of_direct_absorption_at_10_per_μm_eV": 3.06, "direct_absorption_at_589_nm_per_μm": 0, "efficiency_of_an_ideal_solar_cell_0.5_μm_thick_by_direct_absorption_percent": 5.8}, "ground_state": {"method": "r²SCAN+U", "program": "dft", "energy_above_hull_meV_per_atom": 25, "magnetic_order": "antiferromagnetic"}, "notes_on_the_results": {"notes": ["Every transition is moved up by 1.07 eV, which makes the least direct gap 2.88 eV, as in HSE06. The band gap in HSE06 is 2.83 eV, and without phonons nothing is absorbed between the two.", "The transition across r²SCAN+U's least direct gap is weak: its Kane energy 2|p|²/m is 0.03 eV, as a mean over polarisations. The first transition at that point whose mean Kane energy is 1 eV or more lies 2.13 eV higher.", "Some polarisation reaches 1 per μm at 2.88 eV, and at 3.01 eV all of them do, a spread of 0.12 eV. The first polarisation lies at 30° from a and the last nearly perpendicular to the ab plane, 84° apart.", "Up to 10 eV, the mean ε₂, smoothed by 0.1 eV, has 5 peaks, of which the lowest in energy and the most prominent are 4.7 at 3.3 eV, 4.5 at 4.2 eV, 7.5 at 5.4 eV and 4.8 at 7.5 eV.", "Sunlight (AM1.5G) offers 2.9 mA/cm² above the band gap of 2.83 eV, of which a film 500 nm thick on a mirror, with no reflection at its front, absorbs 2.5 by direct transitions. With only the radiative loss of a perfect absorber with that gap, a film's efficiency would be 5.8%.", "The remaining notes are on the crystal's structure and ground state.", "The crystal's relaxation began in space group C2/m with 11 atoms in the primitive cell, and didn't keep that symmetry.", "Another structure of this formula, one from our own calculations in space group C2/m too but with its atoms arranged differently, lies 10 meV per atom below the crystal."]}, "run_times": {"this_property": ["HSE06 single point with band energies (22 atoms, 40 k-points, bands at 5 k-points, spin-polarised): 3.8 min on 16 vCPUs (Intel Xeon).", "r²SCAN+U single point with independent-particle optics (22 atoms, 192 k-points, 194 bands, k·p interpolation between the k-points, spin-polarised): 7.0 min on 16 vCPUs (Intel Xeon).", "r²SCAN+U single point with independent-particle optics (22 atoms, 192 k-points, 1 k-point for the optics, 61 empty bands, spin-polarised): 16 min on 16 vCPUs (Intel Xeon).", "Together these used 7.1 vCPU-hours."]}}